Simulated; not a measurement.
{"material": "amorphous Hf₅₇Ba₄₃ oxide", "nominal_atomic_percent": {"Ba": 16.73, "Hf": 22.18, "O": 61.09}, "how_its_cells_were_made": "The learned potential PET-MAD-S 1.6 cooled 6 melts of about 99 atoms (starting temperature 4300 to 4500 K) at 96 to 99 K/ps, with its pressure corrected to DFT's, to 45% of their starting temperature, and then to 300 K in a few ps. VASP, in r²SCAN+rVV10 without spin, then relaxed each glass's atoms and volume at 0 K. Springs kept the hot anions from pairing. So fast a quench leaves more disorder than a real glass has, and the composition may really crystallise or unmix.", "cell": "Number 6 of 6. One cell's values scatter about the glass's.", "atoms_in_the_cell": {"Ba": 17, "Hf": 22, "O": 61}, "structure": {"method": "A learned potential's quench, last relaxed in r²SCAN+rVV10 by our DFT code.", "cubic_cell_side_angstrom": 11.865, "positions_angstrom": {"Ba": [[3.61, 11.53, 6.93], [9.68, 4.59, 1.0], [0.16, 7.54, 0.45], [6.54, 2.86, 4.96], [2.66, 5.06, 9.56], [3.16, 5.17, 5.91], [8.64, 1.29, 9.94], [11.16, 6.76, 8.12], [7.12, 5.75, 8.37], [4.05, 8.09, 8.88], [2.27, 9.83, 3.23], [5.01, 2.69, 8.57], [6.5, 8.85, 5.57], [1.91, 1.85, 3.57], [10.45, 11.56, 6.93], [2.84, 4.87, 1.53], [7.61, 8.75, 1.62]], "Hf": [[11.65, 1.38, 0.61], [0.15, 5.46, 3.78], [6.04, 5.93, 11.68], [10.6, 10.62, 2.41], [1.62, 8.54, 6.52], [5.91, 2.69, 0.05], [10.69, 8.29, 4.69], [2.6, 1.63, 11.2], [1.19, 11.11, 9.43], [4.01, 8.28, 0.65], [4.88, 11.26, 10.72], [10.41, 10.33, 10.83], [1.03, 2.33, 7.23], [8.43, 1.25, 1.63], [9.18, 3.34, 7.32], [8.25, 11.36, 4.29], [7.02, 9.26, 9.6], [6.29, 5.56, 2.79], [5.08, 11.69, 2.34], [10.27, 2.11, 4.28], [11.49, 3.73, 9.59], [8.84, 5.74, 4.58]], "O": [[2.01, 6.99, 7.63], [3.81, 0.26, 3.7], [2.92, 2.4, 6.61], [4.07, 6.58, 11.24], [3.22, 9.19, 5.6], [10.51, 4.22, 4.39], [5.48, 10.51, 8.91], [4.55, 9.83, 1.84], [5.35, 7.07, 1.64], [6.67, 7.52, 10.57], [0.68, 4.28, 7.72], [7.27, 6.92, 4.0], [9.16, 1.95, 5.88], [11.04, 11.58, 9.41], [10.29, 2.17, 2.13], [2.39, 7.84, 1.54], [6.62, 8.2, 7.95], [5.98, 1.21, 10.49], [2.06, 9.75, 8.11], [6.32, 1.36, 1.7], [8.23, 1.51, 3.61], [5.02, 4.77, 4.05], [9.77, 4.69, 8.77], [7.86, 4.4, 3.3], [4.02, 0.51, 0.5], [7.93, 10.97, 6.15], [7.63, 6.09, 1.01], [10.34, 0.02, 4.14], [6.52, 10.26, 11.38], [9.55, 7.13, 5.95], [0.23, 9.42, 10.37], [5.48, 4.35, 1.24], [8.17, 4.67, 6.15], [10.76, 2.28, 8.15], [6.4, 10.9, 3.67], [9.2, 9.51, 3.96], [7.99, 2.59, 0.18], [10.8, 2.75, 11.2], [10.25, 6.7, 3.41], [0.1, 1.95, 5.43], [0.14, 5.5, 10.38], [1.54, 2.42, 0.93], [9.96, 0.19, 0.18], [6.37, 4.3, 10.58], [1.49, 2.67, 9.66], [11.61, 9.26, 6.25], [8.56, 11.19, 2.11], [7.55, 2.71, 8.07], [1.17, 0.36, 7.71], [3.16, 0.25, 9.7], [8.95, 9.68, 9.67], [4.7, 5.12, 7.96], [1.78, 4.37, 3.91], [0.29, 11.83, 2.08], [0.7, 7.09, 4.97], [11.73, 9.18, 3.13], [3.94, 3.12, 11.12], [10.21, 9.37, 0.77], [0.27, 5.42, 1.86], [3.71, 9.55, 10.97], [0.98, 0.27, 11.25]]}}, "density": {"method": "The volume that VASP's r²SCAN+rVV10 gave after the learned potential's quench.", "known_error": "It was 4% from the measured density (root mean square) in 45 oxide glasses and dense films.", "g_per_cm3": 7.2}, "thermal_conductivity": {"method": "Calculated by the harmonic theory of Allen and Feldman, in r²SCAN+rVV10 without spin, by our plane-wave PAW DFT code. That relaxed the cell's atoms again at its volume, to 0.003 eV/Å, and found its force constants by perturbation theory, at 500 eV and Γ. They were interpolated to 4×4×4 wavevectors, with the long-ranged forces of the Born charges. A mode's diffusivity sums its couplings to the others by the heat flux, and we gave that sum's delta function a Gaussian's standard deviation of 0.86 meV, which is four spacings of the lower half of the modes. The modes have Bose–Einstein statistics, and the structure is frozen at every temperature. Anharmonicity, the long free paths of sound waves, any electrons' heat and a film's interfaces are left out.", "known_error": "It usually reads low, and it failed its check on films. For about 55 bulk oxide glasses at room temperature, it gave a median 0.8 of the measured value, and 0.65 to 1.1 for eight in ten. About a quarter of those were measured as diffusivities, which we multiplied by our own heat capacities. For 19 oxide and nitride films the median was 0.8 too, but that range was 0.5 to 1.6, and it predicted the changes between one laboratory's films no better than assuming none. In–Zn and In–Ga–Zn oxides read 0.45 to 0.75, and no oxide of Hf or Zr could be checked. Other temperatures are nearly unchecked, and the cold values can be much lower still, as Si₃N₄'s was at 100 K.", "at_300_k_w_per_m_k": 0.552, "along_x_y_and_z_at_300_k_w_per_m_k": [0.556, 0.566, 0.534], "by_temperature_w_per_m_k": {"100 K": 0.318, "150 K": 0.41, "200 K": 0.475, "250 K": 0.52, "300 K": 0.552, "400 K": 0.59, "500 K": 0.61, "600 K": 0.622}}, "dielectric_response": {"method": "Perturbation theory in r²SCAN+rVV10 by our DFT code, on a shifted 2×2×2 mesh, with the ions' part from the harmonic modes at Γ. One soft mode can dominate that part in a cell.", "known_error": "These weren't themselves checked against measurements. In 356 oxide cells both constants were a median 2% above those of a method in VASP, whose static constant erred by about 25% against measured oxides. That one was 1.6 to 1.8 times too high for five of nine films with much La or Zr, and only 0.4 to 0.6 of the four highest measured constants, those of Nb₂O₅, SrTa₂O₆, LaLuO₃ and a bismuth borate.", "electronic_dielectric_constant": 3.71, "static_dielectric_constant": 17.4, "mean_born_charges_e": {"Ba": 2.73, "Hf": 4.54, "O": -2.4}}, "run_times": ["r²SCAN+rVV10 relaxation, perturbation theory with a field and Allen–Feldman sums in our DFT code (100 atoms): 986 s on 16 vCPUs (AMD EPYC)."]}